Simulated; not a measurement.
{"formula": "Ti4Nb2Al3C3", "space_group": "C2/c", "property": "relaxed structure and formation energy", "method": {"name": "r²SCAN", "program": "dft", "known_error": "On alloys and other crystals with few anions or none in our tests, it missed measured formation enthalpies by 0.05 eV per atom and volumes by 1.5% on average. Its competing phases and elements may have used any of our builds. Put on one zero, their energies agreed within 0.13 meV per atom in nine of ten, but about one magnetic run in fifty ended in another state."}, "notes": ["A learned potential took the relaxation's first steps, and DFT finished it. No distortion of lower symmetry was looked for, except any that an order of spins or orbitals brings, so the crystal may be unstable against one.", "The hull is built from a list of measured and predicted phases of these elements, in the same method. Most of those were relaxed by a learned potential and then loosely by DFT, which in a few left the potential's cell as it was.", "In our tests the cohesive energies of 22 transition metals missed by 0.4 eV per atom on average, and a compound carries its elements' errors in proportion.", "The states at the Fermi level are averaged over about 0.1 eV.", "A label such as Ti1 counts that element's sites, in the structure's order.", "The formation energy is relative to ω-Ti (lower in r²SCAN than its usual form), bcc Nb, fcc Al and graphite.", "Our list of phases has no other structure of this formula, so none was compared."], "values": {"formation_energy_eV_per_atom": -0.74, "energy_above_hull_meV_per_atom": 8, "cohesive_energy_eV_per_atom": 6.18, "band_gap_eV": 0.0, "states_at_fermi_level_per_eV_per_atom": 0.38, "unenhanced_sommerfeld_coefficient_mJ_per_K2_per_mol_of_atoms": 0.91, "density_g_per_cm3": 4.87, "volume_Å3_per_atom": 14.04, "magnetic_order": "none", "dimensions_of_bonding": 3, "is_polar": false, "nearest_neighbours_Å": {"Ti–C": 2.11, "Nb–C": 2.15, "Ti–Al": 2.86}, "neighbours": {"Ti1 and Ti2": "3 C at 2.11 to 2.12 Å, 3 Al at 2.86 Å, 5 Ti at 2.93 to 3.08 Å and 4 Nb at 2.97 to 3.08 Å", "Nb": "3 C (1 at 2.15 and 2 at 2.16 Å), 3 Al (2 at 2.88 and 1 at 2.89 Å), 8 Ti (2 at 2.97, 4 at 3.07 and 2 at 3.08 Å) and 1 Nb at 3.02 Å", "Al1 and Al2": "4 Ti at 2.86 Å, 2 Nb at 2.88 to 2.89 Å and 6 Al at 3.01 to 3.19 Å [anticuboctahedron]", "C1 and C2": "4 Ti at 2.11 to 2.12 Å and 2 Nb at 2.15 to 2.16 Å [CTi₄Nb₂ octahedron]"}, "lowest_mixture_of_other_formulas": [{"formula": "Ti3AlC2", "space_group": "P6_3/mmc", "share_of_atoms": 0.667, "formation_energy_eV_per_atom": -0.883, "structure_is_from": "the Materials Project"}, {"formula": "Nb3Al2C", "space_group": "P4_132", "share_of_atoms": 0.167, "formation_energy_eV_per_atom": -0.555, "structure_is_from": "the Materials Project"}, {"formula": "Nb2Al", "space_group": "P4_2/mnm", "share_of_atoms": 0.1, "formation_energy_eV_per_atom": -0.349, "structure_is_from": "the Materials Project"}, {"formula": "NbAl3", "space_group": "I4/mmm", "share_of_atoms": 0.067, "formation_energy_eV_per_atom": -0.481, "structure_is_from": "the Materials Project"}], "energy_above_that_mixture_meV_per_atom": 8}, "structure": {"cell": {"a": 9.216, "b": 5.321, "c": 14.08, "beta": 102.61}, "sites": [["Ti", "8f", 0.1117, 0.0826, 0.0848], ["Ti", "8f", 0.2213, 0.0837, 0.4152], ["Nb", "8f", 0.0542, 0.4162, 0.9114], ["Al", "4e", 0, 0.9301, 0.25], ["Al", "8f", 0.1732, 0.4101, 0.2498], ["C", "4c", 0.25, 0.25, 0], ["C", "8f", 0.084, 0.2479, 0.5]], "relaxed_in": "r²SCAN", "before_relaxation": {"source": "a calculated one from the Open Quantum Materials Database", "space_group": "C2/c", "cell": {"a": 9.26, "b": 5.348, "c": 14.071, "beta": 102.66}, "sites": [["Ti", "8f", 0.1117, 0.0825, 0.085], ["Ti", "8f", 0.2212, 0.0839, 0.415], ["Nb", "8f", 0.0542, 0.4161, 0.9112], ["Al", "4e", 0, 0.9303, 0.25], ["Al", "8f", 0.1731, 0.4096, 0.25], ["C", "4c", 0.25, 0.25, 0], ["C", "8f", 0.084, 0.2481, 0.5]]}}, "notes_on_the_results": {"notes": ["Through its 3 C, each Ti shares edges with 2 Ti and 1 Nb, and corners with 5 Ti (Ti–C–Ti 93 to 180°) and 4 Nb. Through its 3 C, Nb shares edges with 2 Ti and 1 Nb, and corners with 8 Ti and 1 Nb (Nb–C–Nb 180°). That count leaves out Al.", "No lower state came from starting with parallel or opposed spins."]}, "run_times": {"relaxation_and_ground_state": ["The learned potential PET-MAD, first guess at the structure, which DFT may not use (24 atoms): 10 s on 4 vCPUs (AMD EPYC).", "r²SCAN single point, 13 runs: from 7 s (24 atoms, 98 k-points, light settings) to 30 s (48 atoms, 60 k-points, spin-polarised, light settings) on 16 vCPUs (AMD EPYC), summing to 3.6 min.", "r²SCAN relaxation (24 atoms, 120 k-points, 6 steps): 24 s on 16 vCPUs (AMD EPYC).", "r²SCAN single point with band energies (24 atoms, 160 k-points, bands at 215 k-points): 43 s on 16 vCPUs (AMD EPYC).", "Together these used 76 vCPU-minutes."]}}